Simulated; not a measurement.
{"formula": "Ti2FeB2", "space_group": "P4/mbm", "property": "relaxed structure and formation energy", "method": {"name": "r²SCAN", "program": "dft", "known_error": "On magnetic metals in our tests, it missed measured formation enthalpies by 0.08 eV per atom and volumes by 2% on average. Its competing phases and elements may have used any of our builds. Put on one zero, their energies agreed within 0.13 meV per atom in nine of ten, but about one magnetic run in fifty ended in another state."}, "notes": ["A learned potential took the relaxation's first steps, and DFT finished it. No distortion of lower symmetry was looked for, except any that an order of spins or orbitals brings, so the crystal may be unstable against one.", "The hull is built from a list of measured and predicted phases of these elements, in the same method. Most of those were relaxed by a learned potential and then loosely by DFT, which in a few left the potential's cell as it was.", "In our tests the cohesive energies of 22 transition metals missed by 0.4 eV per atom on average, and a compound carries its elements' errors in proportion.", "The states at the Fermi level are averaged over about 0.1 eV.", "The formation energy is relative to ω-Ti (lower in r²SCAN than its usual form), ferromagnetic bcc Fe and α-rhombohedral B.", "Our list of phases has no other structure of this formula, so none was compared.", "r²SCAN puts the magnetic metals Cr, Fe and Co too low in energy beside many of their compounds, so one that has been made can seem unstable, most of all where that element is among its competing phases. In our tests, the formation energies of CoSb, Co₂P, Zr₂Co, HfCo₂, FeGe, FeSi and Cr₃Si lay about 0.1 to 0.2 eV per atom above measured ones, but those of Pt's alloys with Cr or Fe (CrPt₃, FePt, FePt₃ and Fe₃Pt) lay about as far below.", "r²SCAN can give a metal moments that are too large, or that the real one lacks, and can choose the wrong order."], "structure": {"cell": {"a": 5.678, "c": 3.18}, "sites": [["Ti", "4g", 0.18, 0.68, 0], ["Fe", "2b", 0, 0, 0.5], ["B", "4h", 0.3886, 0.8886, 0.5]], "relaxed_in": "r²SCAN", "before_relaxation": {"source": "a calculated one from the Alexandria database", "space_group": "P4/mbm", "cell": {"a": 5.692, "c": 3.183}, "sites": [["Ti", "4g", 0.1796, 0.6796, 0], ["Fe", "2b", 0, 0, 0.5], ["B", "4h", 0.3881, 0.8881, 0.5]]}}, "values": {"formation_energy_eV_per_atom": -0.745, "energy_above_hull_meV_per_atom": 16, "cohesive_energy_eV_per_atom": 6.03, "band_gap_eV": 0.0, "states_at_fermi_level_per_eV_per_atom": 0.38, "unenhanced_sommerfeld_coefficient_mJ_per_K2_per_mol_of_atoms": 0.89, "density_g_per_cm3": 5.61, "volume_Å3_per_atom": 10.25, "magnetic_order": "antiferromagnetic", "kind_of_order_is_decided_in_this_method": true, "net_moment_μB_per_formula_unit": 0.0, "dimensions_of_bonding": 3, "is_polar": false, "nearest_neighbours_Å": {"B–B": 1.79, "Fe–B": 2.3, "Ti–B": 2.31}, "neighbours": {"Ti": "6 B (2 at 2.31 and 4 at 2.33 Å), 4 Fe at 2.62 Å and 7 Ti (1 at 2.89, 4 at 2.95 and 2 at 3.18 Å)", "Fe": "4 B at 2.30 Å and 8 Ti at 2.62 Å", "B": "1 B at 1.79 Å, 2 Fe at 2.30 Å and 6 Ti (2 at 2.31 and 4 at 2.33 Å)"}, "shortest_distances_of_other_pairs_Å": {"Fe–Fe": 3.18}, "lowest_mixture_of_other_formulas": [{"formula": "TiB2", "space_group": "P6/mmm", "share_of_atoms": 0.6, "formation_energy_eV_per_atom": -1.115, "structure_is_from": "the Materials Project"}, {"formula": "TiFe", "space_group": "Pm-3m", "share_of_atoms": 0.4, "formation_energy_eV_per_atom": -0.228, "structure_is_from": "the Materials Project"}], "energy_above_that_mixture_meV_per_atom": 16}, "notes_on_the_results": {"notes": ["The relaxed crystal is itself among the listed phases, one from Alexandria."]}, "run_times": {"relaxation_and_ground_state": ["The learned potential PET-OMat, first guess at the structure, which DFT may not use (10 atoms): 8 s on 4 vCPUs (AMD EPYC).", "r²SCAN single point, 10 runs (10 atoms): from 7 s (400 k-points, light settings) to 26 s (792 k-points, spin-polarised) on 4 vCPUs (AMD EPYC), summing to 2.5 min.", "r²SCAN single point, 11 runs (20 atoms, spin-polarised): from 12 s (216 k-points, light settings) to 38 s (396 k-points) on 16 vCPUs (AMD EPYC), summing to 3.8 min.", "r²SCAN relaxation, 4 runs (spin-polarised): from 11 s (10 atoms, 350 k-points, 5 steps) to 67 s (20 atoms, 200 k-points, 6 steps) on 16 vCPUs (AMD EPYC), summing to 2.1 min.", "r²SCAN single point, 3 runs (40 atoms, spin-polarised, light settings): from 36 s (100 k-points) to 68 s (5×5×5 k-mesh) on 16 vCPUs (AMD EPYC), summing to 2.5 min.", "r²SCAN relaxation (20 atoms, 200 k-points, spin-polarised, 5 steps): 2.8 min on 16 vCPUs (AMD EPYC).", "r²SCAN single point with band energies (20 atoms, 396 k-points, bands at 220 k-points, spin-polarised): 47 s on 16 vCPUs (AMD EPYC).", "Together these used 3.4 vCPU-hours."]}}